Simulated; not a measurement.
{"formula": "Ta2AlC", "space_group": "P6_3/mmc", "property": "the elastic constants, and the bulk, shear and Young's moduli, in a hybrid", "method": {"name": "small strains in a hybrid, starting from the crystal as relaxed in PBE0", "program": "dft", "run_in": "PBE0", "as_run": ["The DFT code strained the relaxed crystal in PBE0. Its stresses are corrected for a coarse k-mesh by runs of r²SCAN. r²SCAN has next to no gap there, so that correction is rough. With unscreened exchange a metal's shear constants may be further off."], "in_general": "The crystal is strained slightly along each independent direction, in the hybrid that relaxed it and its own magnetic order. Each cell's atoms are relaxed on a coarse k-mesh, and r²SCAN's change of stress on a fine one corrects for that, except in a magnetic or correlated insulator, or where a strain nearly closes r²SCAN's gap. The moduli are Hill's means at 0 K. The DFT code relaxes the crystal and each strained cell's atoms, and gives the stresses. Our own scripts combine them and fit the constants.", "caveats": ["Those differ slightly, which adds to the error of any difference between the runs, and can by itself fail a check."]}, "caution": "Some of these results are doubtful; see the notes after them.", "values": {"bulk_modulus_in_GPa": 206, "shear_modulus_in_GPa": 113, "Young's_modulus_in_GPa": 286}, "structure": {"cell": {"a": 3.079, "c": 13.863}, "sites": [["Ta", "4f", "1/3", "2/3", 0.5896], ["Al", "2c", "1/3", "2/3", 0.25], ["C", "2a", 0, 0, 0]], "relaxed_in": "PBE0", "starting_structure": "a calculated one from the Materials Project"}, "notes_on_the_results": {"notes": ["The DFT code strained the relaxed crystal in PBE0. Its stresses are corrected for a coarse k-mesh by runs of r²SCAN. r²SCAN has next to no gap there, so that correction is rough. With unscreened exchange a metal's shear constants may be further off.", "Elastic constants in GPa (atoms relaxed under strains of about 2%, x along a and y in the plane of a and b): C₁₁ = 319, C₁₂ = 162, C₁₃ = 132, C₃₃ = 363, C₄₄ = 161.", "A polycrystal, by Hill's mean: bulk modulus 206 GPa, shear modulus 113 GPa, Young's modulus 286 GPa, Poisson's ratio 0.27.", "With 162 k-points on the coarse mesh in place of 128, the bulk and shear moduli are 205 and 118 GPa, and single strains' stiffnesses move by up to 22%.", "Held at the hybrid's lattice and not its own, and with its atoms relaxed, r²SCAN gives a bulk modulus of 210 GPa and a shear modulus of 130 GPa."], "on_the_method": {"caveats": ["With 162 k-points on the coarse mesh in place of 128, the bulk and shear moduli are 205 and 118 GPa, and single strains' stiffnesses move by up to 22%."]}}, "run_times": {"this_calculation": ["r²SCAN relaxation in a fixed cell for the elastic constants, 5 runs (8 atoms, 2,420 k-points): from 8 s (3 steps) to 2.5 min (5 steps) on 16 vCPUs, summing to 3.8 min.", "PBE0 relaxation in a fixed cell for the elastic constants, 4 runs (8 atoms, 128 k-points): from 32 s (4 steps) to 4.7 min (6 steps) on 16 vCPUs (AMD EPYC), summing to 8.1 min.", "r²SCAN single point for the elastic constants, 8 runs (8 atoms): from 3 s (128 k-points) to 5 s (162 k-points) on 4 vCPUs (AMD EPYC), summing to 31 s.", "r²SCAN single point for the elastic constants, 2 runs (8 atoms, 2,420 k-points): 7 s each on 4 vCPUs (AMD EPYC).", "r²SCAN single point for the elastic constants, 2 runs (8 atoms, 2,420 k-points): 19 to 30 s each on 16 vCPUs.", "PBE0 single point for the elastic constants, 4 runs (8 atoms, 162 k-points): 17 to 36 s each on 16 vCPUs (AMD EPYC), summing to 2.0 min.", "Together these used 4.0 vCPU-hours."]}}